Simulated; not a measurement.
{"material": "amorphous Si₀.₈La₀.₂O₁.₁₆N₀.₅ on Si", "family": "amorphous insulators on silicon, germanium and other cubic channels", "design": {"channel": "Si", "host": "Si", "guest": "La", "share": 0.2, "nitrogen": 0.3}, "what": "one cell of amorphous Si₀.₈La₀.₂O₁.₁₆N₀.₅", "formula": "La9N21O50Si34", "method": "Quenched from the melt with the learned potential PET-MAD, which also gave the vibrations, and relaxed with its cell in r²SCAN (our DFT code). The gap with vibrations is from one snapshot, so its difference from the gap at rest is noisy. A gap is at Γ. It passes over one filled level for every 20 anions, and up to as many empty ones that are spread over fewer than ten atoms. The optical permittivity is from r²SCAN in VASP.", "check_against_measurements": {"summary": "This method failed its check, against internal photoemission from one group on 12 channels and photoemission from seven groups on silicon. Between channels, a change in the insulator's conduction edge over the channel's valence edge was 0.68 eV off (root mean square), where 0.5 was allowed and predicting no change gives 0.70. A change of insulator was 0.69 eV off for electrons, against 0.64, and 0.87 for holes, against 0.92. Without silica, both were about twice as far off as predicting no change. Against internal photoemission, the conduction edges of insulators other than silica lay 0.5 eV too low on silicon, on average, and 0.5 eV too high on germanium. Barriers for holes were 0.7 eV too high on average, and Al₂O₃'s and HfO₂'s on silicon 0.9 to 2.3 eV too high. Nine of the alloy channels weren't compared, SiGe among them. The channel's gap, which the barrier for electrons subtracts, is unchecked, as are the density, the permittivity and the bonds.", "properties": {}}, "caveats": ["By our own rule, a cell is partly crystallised if its cations' strongest Bragg peak is over half a perfect crystal's. Glassy ones have 0.15 to 0.4 of it, and some lie between.", "The hybrid's gaps of these glasses can miss those of real films by about 2 eV either way. Silica's is 9.9 eV against a measured 8.9 (Afanas'ev and Stesmans, 2000)."], "quench_ps": 13.8, "partly_crystallised": false, "density_g_cm3": 3.427, "optical_permittivity_zz": 3.138, "gap_ev": {"r2scan": 3.373, "hse06": 4.28, "dielectric_dependent_pbe0": 5.592, "dielectric_dependent_pbe0_with_vibrations": 5.502}, "cations": {"La": {"anions_around": 6.444, "median_bond_angstrom": 2.553}, "Si": {"anions_around": 3.941, "median_bond_angstrom": 1.657}}, "largest_force_left_ev_angstrom": 0.048, "structure_from_learned_potential": {"lattice_angstrom": [[11.708, 0.0, 0.0], [0.0, 11.708, 0.0], [0.0, 0.0, 11.708]], "sites_fractional": [["O", 0.0455, 0.7767, 0.3079], ["O", 0.5491, 0.547, 0.9428], ["O", 0.7235, 0.6194, 0.2657], ["N", 0.5077, 0.9736, 0.6585], ["Si", 0.3813, 0.8577, 0.9752], ["Si", 0.5998, 0.9197, 0.5546], ["La", 0.5972, 0.7525, 0.742], ["Si", 0.6852, 0.5181, 0.3582], ["N", 0.9109, 0.3063, 0.5317], ["O", 0.1623, 0.6248, 0.8482], ["N", 0.3984, 0.9853, 0.8944], ["Si", 0.8539, 0.1318, 0.2202], ["O", 0.6659, 0.8418, 0.2596], ["N", 0.3543, 0.4331, 0.9122], ["O", 0.4095, 0.9825, 0.3219], ["Si", 0.1216, 0.9056, 0.9661], ["La", 0.2588, 0.5783, 0.04], ["O", 0.4349, 0.5839, 0.5032], ["O", 0.1698, 0.2819, 0.9732], ["La", 0.5993, 0.0912, 0.9507], ["O", 0.3401, 0.4387, 0.1873], ["Si", 0.9323, 0.0646, 0.625], ["O", 0.0522, 0.848, 0.8578], ["Si", 0.3422, 0.9739, 0.1976], ["O", 0.205, 0.719, 0.1585], ["N", 0.3421, 0.0911, 0.1126], ["Si", 0.0837, 0.1778, 0.9633], ["O", 0.9088, 0.764, 0.5014], ["O", 0.6845, 0.7221, 0.9409], ["O", 0.706, 0.2136, 0.5392], ["O", 0.0656, 0.8784, 0.0908], ["N", 0.8809, 0.7296, 0.7259], ["O", 0.8565, 0.8587, 0.9315], ["Si", 0.0515, 0.2431, 0.5314], ["O", 0.297, 0.1843, 0.5926], ["N", 0.1353, 0.3634, 0.5631], ["N", 0.1551, 0.0541, 0.9529], ["O", 0.7551, 0.3571, 0.7044], ["O", 0.2354, 0.4638, 0.3893], ["Si", 0.2218, 0.4282, 0.2558], ["Si", 0.93, 0.772, 0.8553], ["Si", 0.521, 0.0717, 0.3384], ["O", 0.1291, 0.8169, 0.5132], ["Si", 0.3792, 0.5303, 0.6179], ["O", 0.9725, 0.3492, 0.3072], ["O", 0.5624, 0.6805, 0.1227], ["O", 0.8698, 0.3855, 0.0733], ["O", 0.593, 0.4341, 0.3093], ["Si", 0.6846, 0.9655, 0.1934], ["O", 0.1771, 0.2967, 0.2319], ["Si", 0.6603, 0.3072, 0.8035], ["Si", 0.864, 0.3239, 0.3916], ["Si", 0.6211, 0.7149, 0.2402], ["O", 0.5177, 0.6918, 0.3285], ["N", 0.4561, 0.7511, 0.9228], ["O", 0.2428, 0.8376, 0.9531], ["O", 0.6535, 0.5954, 0.4755], ["Si", 0.8086, 0.257, 0.6259], ["La", 0.4868, 0.2977, 0.2203], ["O", 0.3965, 0.8739, 0.1132], ["Si", 0.0441, 0.5583, 0.8749], ["Si", 0.0653, 0.2389, 0.2872], ["O", 0.9525, 0.6555, 0.931], ["La", 0.8906, 0.547, 0.6119], ["O", 0.5563, 0.3965, 0.7891], ["N", 0.7183, 0.2773, 0.9277], ["O", 0.8005, 0.4491, 0.3978], ["Si", 0.8327, 0.2711, 0.0092], ["O", 0.529, 0.792, 0.5271], ["N", 0.6206, 0.0233, 0.448], ["N", 0.7993, 0.2012, 0.3401], ["Si", 0.1333, 0.8229, 0.2052], ["Si", 0.5584, 0.6765, 0.9876], ["O", 0.2218, 0.3087, 0.7658], ["O", 0.6031, 0.1881, 0.7607], ["La", 0.187, 0.7533, 0.7005], ["O", 0.9921, 0.1559, 0.199], ["N", 0.7184, 0.86, 0.6065], ["O", 0.8557, 0.0511, 0.5042], ["O", 0.2157, 0.9288, 0.2497], ["Si", 0.3926, 0.9636, 0.7418], ["La", 0.4982, 0.1998, 0.5825], ["Si", 0.1582, 0.498, 0.5], ["La", 0.9516, 0.5368, 0.1405], ["Si", 0.4671, 0.4895, 0.8428], ["Si", 0.0384, 0.7362, 0.4455], ["N", 0.5945, 0.0763, 0.2154], ["N", 0.2703, 0.9277, 0.6878], ["N", 0.0588, 0.1284, 0.6209], ["Si", 0.8561, 0.8283, 0.6189], ["Si", 0.5324, 0.6693, 0.4618], ["O", 0.3578, 0.1986, 0.9069], ["N", 0.6804, 0.9388, 0.0553], ["Si", 0.2819, 0.3158, 0.8896], ["N", 0.0494, 0.592, 0.481], ["N", 0.4422, 0.5837, 0.7329], ["O", 0.9421, 0.9321, 0.6606], ["O", 0.243, 0.5642, 0.5958], ["N", 0.4715, 0.1995, 0.3828], ["La", 0.2002, 0.0197, 0.5045], ["Si", 0.7205, 0.8613, 0.9486], ["O", 0.7942, 0.1742, 0.1032], ["O", 0.9529, 0.2046, 0.953], ["O", 0.8483, 0.1489, 0.7016], ["Si", 0.7447, 0.11, 0.4471], ["O", 0.0728, 0.49, 0.9903], ["O", 0.816, 0.0007, 0.2401], ["Si", 0.2526, 0.3089, 0.6319], ["Si", 0.3114, 0.0845, 0.9743], ["O", 0.128, 0.5119, 0.2012], ["O", 0.6544, 0.9169, 0.8411], ["O", 0.9878, 0.4994, 0.7654], ["O", 0.3706, 0.388, 0.6112], ["N", 0.0907, 0.1764, 0.4094]]}, "structure_after_r2scan": {"lattice_angstrom": [[11.696, -0.082, 0.04], [-0.082, 11.525, 0.023], [0.04, 0.023, 11.859]], "sites_fractional": [["O", 0.026, 0.7782, 0.308], ["O", 0.5663, 0.5553, 0.9208], ["O", 0.7208, 0.6161, 0.2648], ["N", 0.5052, 0.9768, 0.6618], ["Si", 0.3758, 0.8546, 0.9795], ["Si", 0.5977, 0.9182, 0.5623], ["La", 0.6035, 0.7406, 0.7494], ["Si", 0.6912, 0.5191, 0.3644], ["N", 0.9148, 0.3073, 0.5306], ["O", 0.1685, 0.6335, 0.8495], ["N", 0.392, 0.98, 0.8931], ["Si", 0.8531, 0.1389, 0.2199], ["O", 0.6653, 0.8358, 0.2256], ["N", 0.3619, 0.4386, 0.9145], ["O", 0.402, 0.9695, 0.3213], ["Si", 0.1137, 0.9117, 0.97], ["La", 0.2633, 0.5855, 0.0388], ["O", 0.4415, 0.5776, 0.4992], ["O", 0.175, 0.2867, 0.9778], ["La", 0.591, 0.0964, 0.9251], ["O", 0.3593, 0.4291, 0.1943], ["Si", 0.9333, 0.0614, 0.6221], ["O", 0.0494, 0.8496, 0.8619], ["Si", 0.3375, 0.9584, 0.1968], ["O", 0.1259, 0.7051, 0.1284], ["N", 0.3324, 0.0751, 0.1116], ["Si", 0.0831, 0.1851, 0.9648], ["O", 0.9067, 0.7556, 0.5093], ["O", 0.6777, 0.7347, 0.9633], ["O", 0.708, 0.2148, 0.5371], ["O", 0.0489, 0.9032, 0.0928], ["N", 0.8742, 0.7256, 0.7319], ["O", 0.8537, 0.8593, 0.9324], ["Si", 0.0545, 0.2428, 0.5312], ["O", 0.2981, 0.1829, 0.6026], ["N", 0.1392, 0.3642, 0.5666], ["N", 0.1523, 0.0596, 0.9478], ["O", 0.7635, 0.3626, 0.6996], ["O", 0.2406, 0.4595, 0.3891], ["Si", 0.2376, 0.4204, 0.2567], ["Si", 0.9265, 0.7704, 0.8586], ["Si", 0.515, 0.0594, 0.3442], ["O", 0.1244, 0.8239, 0.5035], ["Si", 0.3815, 0.5338, 0.6151], ["O", 0.9793, 0.3515, 0.3082], ["O", 0.55, 0.6519, 0.1263], ["O", 0.87, 0.4062, 0.0643], ["O", 0.599, 0.4261, 0.3296], ["Si", 0.6817, 0.9725, 0.1833], ["O", 0.1853, 0.2895, 0.2333], ["Si", 0.6675, 0.3144, 0.799], ["Si", 0.8699, 0.3263, 0.3925], ["Si", 0.6167, 0.7068, 0.233], ["O", 0.5215, 0.6995, 0.3319], ["N", 0.4438, 0.7398, 0.9323], ["O", 0.2347, 0.8421, 0.9733], ["O", 0.6595, 0.6009, 0.4764], ["Si", 0.8108, 0.256, 0.623], ["La", 0.501, 0.289, 0.2289], ["O", 0.3999, 0.8598, 0.1164], ["Si", 0.0515, 0.5612, 0.8773], ["Si", 0.0692, 0.2379, 0.2883], ["O", 0.9536, 0.6527, 0.931], ["La", 0.8997, 0.5409, 0.6144], ["O", 0.5579, 0.3968, 0.7807], ["N", 0.7202, 0.2835, 0.9235], ["O", 0.8096, 0.4546, 0.3995], ["Si", 0.832, 0.2858, 0.0097], ["O", 0.5249, 0.7902, 0.5341], ["N", 0.62, 0.0176, 0.4508], ["N", 0.8018, 0.2025, 0.3429], ["Si", 0.1043, 0.8216, 0.196], ["Si", 0.5535, 0.6736, 0.9927], ["O", 0.2256, 0.3104, 0.772], ["O", 0.6149, 0.193, 0.7505], ["La", 0.1705, 0.7538, 0.6929], ["O", 0.9929, 0.1566, 0.2016], ["N", 0.7151, 0.855, 0.6118], ["O", 0.8544, 0.0472, 0.5044], ["O", 0.2134, 0.8989, 0.2418], ["Si", 0.3888, 0.9586, 0.7418], ["La", 0.4988, 0.206, 0.5793], ["Si", 0.1638, 0.4981, 0.4973], ["La", 0.9714, 0.5473, 0.1446], ["Si", 0.4715, 0.4927, 0.8363], ["Si", 0.0333, 0.7369, 0.4436], ["N", 0.5888, 0.0741, 0.2239], ["N", 0.2677, 0.9216, 0.6856], ["N", 0.0604, 0.1262, 0.6185], ["Si", 0.852, 0.823, 0.6235], ["Si", 0.5366, 0.6711, 0.4629], ["O", 0.3611, 0.1989, 0.9135], ["N", 0.6847, 0.9692, 0.044], ["Si", 0.2868, 0.3188, 0.8937], ["N", 0.0545, 0.5921, 0.478], ["N", 0.4453, 0.5873, 0.7279], ["O", 0.9414, 0.9276, 0.6605], ["O", 0.2469, 0.5695, 0.5911], ["N", 0.461, 0.1861, 0.3894], ["La", 0.2079, 0.022, 0.5022], ["Si", 0.7186, 0.8723, 0.9514], ["O", 0.7935, 0.1973, 0.1121], ["O", 0.953, 0.2154, 0.958], ["O", 0.8498, 0.1469, 0.698], ["Si", 0.7446, 0.1076, 0.4469], ["O", 0.0844, 0.4917, 0.9894], ["O", 0.8118, 0.0053, 0.2334], ["Si", 0.2528, 0.3093, 0.6388], ["Si", 0.3067, 0.0811, 0.9753], ["O", 0.1517, 0.5061, 0.1965], ["O", 0.6519, 0.9145, 0.8398], ["O", 0.9998, 0.5028, 0.7657], ["O", 0.3711, 0.3898, 0.6148], ["N", 0.093, 0.1768, 0.4105]]}, "run_times": ["r²SCAN and HSE06 on the channel's crystal in our DFT code (8 atoms): 26 s on 16 vCPUs (Intel Xeon).", "melt, quench and vibrations of the glass with PET-MAD, 6 runs (114 atoms): 2,198 to 2,307 s each on 4 vCPUs (AMD EPYC).", "r²SCAN relaxation of the glass in our DFT code, 6 runs (114 atoms): 199 to 964 s each on 16 vCPUs (AMD EPYC, Intel Xeon).", "levels of the glass in our DFT code, once with HSE06 and twice with dielectric-dependent PBE0, 6 runs (114 atoms): 216 to 518 s each on 16 vCPUs (AMD EPYC, Intel Xeon).", "melt and quench of the insulator on the channel with PET-MAD, 10 runs (232 atoms): 568 to 1,410 s each on 16 vCPUs (AMD EPYC, Intel Xeon).", "r²SCAN relaxation of the stack in our DFT code, 10 runs (232 atoms): 103 to 299 s each on 16 vCPUs (AMD EPYC, Intel Xeon)."]}